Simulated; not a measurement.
{"formula": "CuP2Se", "space_group": "Pbca", "property": "point defect", "of": {"defect": "Br on Se's site"}, "method": {"name": "HSE06 supercell at one k-point, with the atoms held where r²SCAN+rVV10 left them after a search in PBEsol, and corrected for its size", "program": "VASP 6.6.1, with our DFT code for the band gap and the permittivities, and pydefect 0.10.1 for the correction"}, "notes": ["Charges from +1 to −1 were calculated, in a supercell of 128 atoms whose images lie 12.9 Å apart. There, at one mean-value k-point, away from Γ, VASP relaxed eleven defect structures with PBEsol, and then, with r²SCAN+rVV10, the best at each charge that the defect held. A relaxation stops, often at its first step in the second functional, once it is predicted to gain under 4 meV more in the first or 8 meV in the second, and that gain is counted. One that runs out of steps may have up to 50 meV left. The size correction (after Kumagai and Oba) uses a static permittivity of 10.3 to 14.8 by axis.", "Only the nearest neighbours are listed, so longer bonds may be left out.", "The remaining notes are on the crystal's structure and ground state.", "r²SCAN+rVV10 puts Cu's and Ag's filled d levels too high, so such a compound's gap is typically 0.6 to 1.1 eV too narrow, and can close."], "caution": "Some of these results are doubtful; see the notes after them.", "structure": {"cell": {"a": 5.596, "b": 6.492, "c": 16.638}, "sites": [["Cu", "8c", 0.1613, 0.0742, 0.1205], ["P", "8c", 0.1975, 0.7161, 0.4072], ["P", "8c", 0.1959, 0.52, 0.996], ["Se", "8c", 0.0095, 0.7447, 0.6807]], "relaxed_in": "r²SCAN+rVV10", "starting_structure": "a calculated one from the Materials Cloud three-dimensional crystals database, as copied in the data set Massive Atomic Diversity"}, "values": {"host_band_gap_eV": 1.46, "stable_charges": [0, -1], "further_charges_may_be_stable": true, "transition_levels": [{"charges": "0/-1", "above_valence_band_eV": 0.73, "below_conduction_band_eV": 0.73}]}, "ground_state": {"method": "r²SCAN+rVV10", "program": "our DFT code", "energy_above_hull_meV_per_atom": 0, "magnetic_order": "none"}, "notes_on_the_results": {"notes": ["VASP then ran HSE06 on three of the defect's structures and on the perfect cell, with the atoms held. Those are the states that were stable in r²SCAN or might become so, and the hybrid hasn't tested any other charge. The valence-band top is the perfect cell's highest level, moved by r²SCAN's step from its k-point to the true top, and the gap of 1.5 eV is HSE06's by our DFT code.", "A charge of +1 isn't counted, since its last carriers may belong to the host, and stay near the defect only in so small a cell. But it may be a real state of the defect.", "As the Fermi level rises through the gap, the defect's charge seems to go from +1 to 0, then −1. (+1/0) isn't settled, and came out 0.24 eV above the valence-band top and 1.22 eV below the conduction-band bottom. (0/−1) lies 0.73 eV above the valence-band top and 0.73 eV below the conduction-band bottom.", "Counting from the valence-band top, the study from r²SCAN+rVV10's energies, in the same gap, has (0/−1) at 0.39 eV. Not all of that study's levels are settled.", "At a charge of +1, it has 2 Cu at 2.44 to 2.60 Å and 1 P at 2.64 Å, where Se had 1 P at 2.29 Å and 2 Cu at 2.40 to 2.45 Å. At a charge of 0, with one unpaired electron and 58% of the atoms' spin on one P and one Br, it has 2 Cu at 2.40 to 2.49 Å, where Se had 1 P at 2.29 Å and 2 Cu at 2.40 to 2.45 Å (of which 1 P is now 2.94 Å away), and lies 0.4 Å off the site. At a charge of −1, it has 2 Cu at 2.40 to 2.46 Å, where Se had 1 P at 2.29 Å and 2 Cu at 2.40 to 2.45 Å (of which 1 P is now 3.15 Å away), and lies 0.6 Å off the site.", "At a charge of −1 at least one starting structure didn't settle, or rearranged the whole cell, and is left out."], "on_the_method": {"known_error": "Twenty donors' levels were 0.13 eV from measured ones on average, but the eight deeper than 0.1 eV were 0.3 off and the worst 1.2."}}, "run_times": {"this_property": ["Our DFT code, r²SCAN single point (32 atoms, 18 k-points): 38 s on 4 vCPUs (Intel Xeon).", "Our DFT code, r²SCAN single point (32 atoms, 72 k-points): 14 s on 16 vCPUs (AMD EPYC).", "Our DFT code, r²SCAN single point with band energies, 3 runs (32 atoms, 40 k-points): from 19 s (bands at 23 k-points) to 37 s (bands at 79 k-points) on 16 vCPUs (AMD EPYC), summing to 80 s.", "Our DFT code, HSE06 single point with band energies (32 atoms, 30 k-points, bands at 4 k-points): 69 min on 32 vCPUs (AMD EPYC).", "Our DFT code, r²SCAN single point with band energies (32 atoms, 36 k-points, bands at 4 k-points): 17 s on 16 vCPUs (AMD EPYC).", "Our DFT code, r²SCAN DFPT Γ-point phonons, permittivity and Born charges with their ground state (32 atoms, 40 k-points, further k-points of its own for the field's response): 4.0 min on 16 vCPUs (AMD EPYC).", "pydefect, finite-size charge corrections, 12 runs: 2 to 3 s each on 4 vCPUs, summing to 33 s.", "Its runs, timed or not, include those on the perfect crystal, and the semilocal search for the defect's structures."]}}